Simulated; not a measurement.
{"formula": "LuPa2O6", "space_group": "Immm", "property": "Bader charges", "method": {"name": "r²SCAN, with Bader's analysis of the density", "program": "our DFT code", "known_error": "In our tests on over 100 crystals, our DFT code's and VASP's mean charges of an element differed by 0.01 e in the median, and by about 0.3 e at most, in perchlorates, where our DFT code's match a calculation with all the electrons."}, "notes": ["A Bader charge is not an oxidation state: in a salt it's usually smaller, and in an alloy it also counts how the atoms share the space.", "Our own script averages the atoms' charges, and gives any maximum of the density on a bond between two like atoms of a non-metal or metalloid to those atoms.", "Electrons between the atoms, as in an electride, count as an atom's unless the density has a maximum there.", "The values leave out spin–orbit coupling.", "The remaining notes are on the crystal's structure and ground state.", "Few compounds of Pa have been made, so a missing competing phase is likelier than usual.", "A partly filled 5f shell has several states in r²SCAN, and a calculation can end in one that is up to 0.1 eV per atom above the lowest, with another gap and another ranking of the magnetic orders.", "r²SCAN can give a metal moments that are too large, or that the real one lacks, and can choose the wrong order."], "caution": "The crystal's structure or ground state is in some doubt; see the notes after the results.", "values": {"mean_charges_e": {"Lu": 2.26, "Pa": 2.85, "O": -1.33}, "mean_basin_volumes_Å3": {"Lu": 11.6, "Pa": 15.5, "O": 12.3}}, "structure": {"cell": {"a": 3.829, "b": 5.369, "c": 11.34}, "sites": [["Lu", "2a", 0, 0, 0], ["Pa", "4i", 0, 0, 0.336], ["O", "4h", 0, 0.2481, 0.5], ["O", "8l", 0, 0.2508, 0.168]], "relaxed_in": "r²SCAN", "starting_structure": "a calculated one, made by putting other elements into a structure from the Materials Project or the Crystallography Open Database and relaxing it with the learned potential PET-OMat"}, "ground_state": {"method": "r²SCAN", "program": "our DFT code", "energy_above_hull_meV_per_atom": 0, "magnetic_order": "ferromagnetic"}, "notes_on_the_results": {"notes": ["The remaining notes are on the crystal's structure and ground state.", "The ground state's moments on protactinium are the spins alone, without the orbital moments that spin–orbit coupling brings. The real moments on protactinium, and their order, may be quite different, or they may vanish.", "r²SCAN puts the filled 5f levels of protactinium too high and the empty ones too low, which can close a gap, and then makes its magnetic order unreliable. Such salts are usually insulators, so the real crystal may well have a gap.", "Spin–orbit coupling takes the ground state's density of states at the Fermi level from 0.33 to 0.60 per eV per atom. So large a change may come from a sharp peak, and is then unreliable."]}, "run_times": {"this_property": ["Our DFT code, r²SCAN single point with Bader charges (9 atoms, 960 k-points, spin-polarised): 48 s on 16 vCPUs (Intel Xeon)."]}}